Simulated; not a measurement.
{"material": "amorphous Ta₅₉Zr₄₁ oxide", "family": "amorphous high-κ oxides", "design": {"base": "Ta", "second": "Zr", "second_percent": 41, "third": null, "third_percent": 0, "fourth": null, "fourth_percent": 0, "nitrogen": 0}, "nominal_atomic_percent": {"O": 69.65, "Ta": 17.91, "Zr": 12.44}, "method": "One cell of this glass, which learned potentials quenched from the melt and DFT then relaxed. One cell's values scatter about the glass's. Springs kept the hot anions from pairing. So fast a quench leaves more disorder than a real glass has, and the composition may really crystallise or unmix. VASP then calculated the cells in r²SCAN+rVV10 at one k-point, without spin. A cell counts as relaxed if no force is over 0.15 eV/Å. A learned potential proposes how the ions follow a strain or a field, and directions in which it slides are pinned. That can leave one cell's modulus a fifth too high. The moduli are Voigt's averages, an upper bound. Neighbours are counted within 1.32 times the cation's usual distance to its three nearest anions, and their means are over the cations. The mean bond length averages each kind of bond's median. The formation energy is from the elements' crystals and molecules, whose runs had their own cutoff and k-meshes, with no correction. The electrons' responses are plain r²SCAN's. The spectrum is of independent electrons on a finer mesh, with the empty bands raised by HSE06's shift. Tauc's line is fitted where α is 30,000 to 200,000 per cm, and no gap is given where it ends well below the cells' lowest transitions. The index is at 633 nm, from ε∞ in a finite field, with that spectrum's dispersion.", "check_against_measurements": {"summary": "Against measurements on dense films and bulk glasses of oxides and oxynitrides, this method's mean error, and its root-mean-square error in a change, were: density 1% low and 5% (45 cases); Young's modulus 18% low and 21% (29 cases); index 1% high and 3% (34 cases); dielectric constant κ 3% low and 37% (76 cases); Tauc gap 13% low and 23% (31 cases, and 1 with no value). Over amorphous materials of all sorts, they were 1% high and 2% for 50 bond lengths, and 1% high and 13% for 53 coordination numbers. No formation energy or thermal conductivity was compared.", "properties": {"density": {"bar": "met", "least_change_taken_as_resolved": "12%"}, "Young's modulus": {"bar": "missed, with an error in a change of 21% (23% among films), against a bar of 11% and 64% for predicting no change", "least_change_taken_as_resolved": "26%"}, "refractive index": {"bar": "missed, with an error in a change of 4.1% among films, against a bar of 3.5% and 19% for predicting no change", "least_change_taken_as_resolved": "7%"}, "dielectric constant κ": {"bar": "missed, with an error in a change of 37% (45% among films), against a bar of 15% and 90% for predicting no change", "least_change_taken_as_resolved": "57%"}, "Tauc gap": {"bar": "missed, with an error in a change of 23%, against a bar of 9% and 39% for predicting no change", "least_change_taken_as_resolved": "26%"}, "mean bond length": {"bar": "missed, with an error in a change of 2.7% among films, against a bar of 2% and 22% for predicting no change", "least_change_taken_as_resolved": "4%"}, "mean coordination number": {"bar": "missed, with an error in a change of 13% (15% among films), against a bar of 10% and 69% for predicting no change", "least_change_taken_as_resolved": "17%"}}}, "known_limit": "In the comparison with measurements, five of nine films with much La or Zr had a calculated κ of 1.6 to 1.8 times the measured one, though two of LaLuO₃ had a third too little. So a rise in κ that comes from adding either may not be real.", "atoms_in_the_cell": {"O": 69, "Ta": 18, "Zr": 12}, "density_g_per_cm3": 6.953, "youngs_modulus_gpa": 112.597, "mean_coordination": 6.133, "mean_bond_length_angstrom": 2.051, "formation_energy_ev_per_atom": -3.256, "static_dielectric_constant": 18.768, "refractive_index": 2.134, "tauc_gap_ev": 4.688, "bulk_modulus_gpa": 107.95, "shear_modulus_gpa": 42.452, "electronic_dielectric_constant": 4.382, "hse06_gap_between_levels_at_gamma_ev": 4.784, "failures": [], "structure_from_the_learned_potential": {"cubic_cell_side_angstrom": 10.991, "positions_angstrom": {"O": [[9.369, 2.539, 4.635], [8.205, 6.01, 4.38], [10.99, 4.167, 0.386], [9.496, 6.114, 10.677], [7.006, 1.318, 3.247], [3.972, 5.898, 6.564], [3.959, 4.776, 9.771], [6.196, 4.019, 2.87], [6.805, 6.283, 6.511], [2.353, 9.436, 3.861], [3.457, 7.024, 10.977], [2.501, 0.731, 2.094], [0.128, 4.656, 4.44], [0.512, 5.412, 8.93], [7.688, 5.661, 9.025], [10.112, 5.634, 2.383], [5.803, 3.997, 8.134], [10.58, 8.854, 4.445], [3.825, 1.607, 10.294], [1.811, 3.625, 6.698], [8.611, 10.677, 1.701], [9.07, 8.009, 1.66], [2.312, 3.803, 0.823], [4.341, 2.564, 1.83], [1.21, 9.226, 8.876], [10.985, 2.615, 2.335], [4.284, 4.075, 4.9], [0.801, 7.405, 10.433], [0.234, 0.464, 5.85], [6.051, 6.227, 0.465], [9.654, 0.741, 10.238], [6.127, 3.493, 10.614], [5.526, 8.606, 6.166], [9.402, 3.259, 9.61], [7.114, 3.214, 5.611], [3.928, 2.109, 7.631], [5.475, 7.425, 3.556], [1.889, 6.757, 4.168], [1.337, 6.036, 1.417], [0.187, 8.653, 6.759], [6.245, 8.9, 1.061], [2.33, 4.226, 3.419], [3.948, 9.187, 9.1], [2.508, 7.09, 8.717], [10.012, 10.298, 8.303], [8.335, 0.532, 6.876], [9.438, 4.734, 7.117], [9.107, 0.076, 4.449], [2.917, 8.702, 6.18], [1.17, 6.543, 6.53], [3.323, 0.444, 5.671], [0.362, 8.69, 1.866], [9.601, 7.169, 8.343], [0.925, 1.613, 10.903], [8.546, 2.702, 1.228], [5.114, 10.238, 3.189], [4.074, 5.683, 2.11], [3.297, 9.018, 1.25], [7.516, 9.134, 8.891], [7.763, 9.117, 3.577], [6.054, 0.354, 5.527], [1.447, 2.096, 4.542], [6.205, 0.703, 0.803], [1.278, 1.022, 8.349], [0.099, 10.939, 2.784], [5.732, 7.02, 8.733], [8.274, 8.416, 6.402], [1.582, 10.219, 10.989], [6.43, 1.163, 8.85]], "Ta": [[1.843, 9.938, 2.126], [10.482, 6.914, 1.026], [9.562, 9.483, 2.779], [0.666, 4.477, 2.459], [2.715, 1.994, 0.714], [4.315, 4.12, 2.956], [5.801, 5.333, 9.907], [10.833, 1.387, 4.089], [0.414, 10.972, 9.527], [9.587, 5.018, 9.018], [10.135, 2.528, 0.312], [6.647, 10.391, 2.069], [5.061, 2.384, 9.004], [2.638, 8.638, 10.238], [7.506, 1.363, 5.082], [7.654, 7.471, 7.988], [1.357, 8.176, 5.16], [0.593, 7.403, 8.207]], "Zr": [[9.238, 4.543, 5.157], [4.206, 7.711, 7.488], [8.131, 0.059, 8.84], [5.691, 4.628, 6.284], [9.751, 10.033, 6.19], [7.04, 7.591, 4.743], [4.436, 10.024, 5.055], [6.589, 2.565, 1.509], [2.135, 5.534, 10.501], [4.877, 7.512, 1.631], [2.253, 5.003, 5.442], [2.052, 1.646, 6.516]]}}, "structure_relaxed_by_dft": {"cubic_cell_side_angstrom": 10.922, "positions_angstrom": {"O": [[9.325, 2.53, 4.542], [8.097, 6.003, 4.359], [0.182, 4.129, 0.194], [9.406, 6.049, 10.637], [7.026, 1.308, 3.151], [3.965, 5.915, 6.507], [3.718, 4.412, 9.71], [6.217, 4.01, 2.877], [6.731, 6.358, 6.517], [2.336, 9.352, 3.821], [3.758, 6.728, 10.699], [2.55, 0.606, 2.103], [0.182, 4.654, 4.438], [0.409, 5.348, 8.815], [7.537, 5.733, 9.021], [10.007, 5.376, 2.347], [5.682, 4.194, 8.169], [10.504, 8.769, 4.419], [3.823, 1.526, 10.241], [1.759, 3.616, 6.684], [8.605, 10.534, 1.581], [8.956, 7.782, 1.856], [2.325, 3.705, 1.023], [4.39, 2.449, 1.883], [1.14, 9.083, 8.905], [0.037, 2.557, 2.255], [4.311, 4.013, 4.932], [0.859, 7.215, 10.429], [0.27, 0.444, 5.777], [6.17, 6.17, 0.544], [9.639, 0.785, 10.196], [5.97, 3.619, 10.606], [5.488, 8.631, 6.121], [9.274, 3.237, 9.507], [7.085, 3.201, 5.587], [3.905, 2.189, 7.548], [5.383, 7.44, 3.606], [1.919, 6.719, 4.155], [1.346, 5.95, 1.476], [0.18, 8.61, 6.747], [6.183, 8.873, 0.989], [2.383, 4.193, 3.5], [3.879, 9.137, 9.051], [2.484, 6.993, 8.641], [9.936, 10.299, 8.275], [8.29, 0.594, 6.803], [9.263, 4.748, 7.027], [9.079, 0.06, 4.387], [2.864, 8.763, 6.164], [1.153, 6.514, 6.486], [3.348, 0.541, 5.508], [0.283, 8.582, 1.801], [9.489, 7.168, 8.318], [0.984, 1.556, 10.838], [8.577, 2.786, 1.207], [5.033, 10.26, 3.039], [4.088, 5.592, 2.118], [3.187, 8.636, 1.251], [7.421, 9.211, 8.839], [7.633, 9.157, 3.537], [6.022, 0.351, 5.408], [1.44, 2.112, 4.48], [6.303, 0.767, 0.67], [1.359, 0.929, 8.279], [0.128, 10.816, 2.731], [5.623, 7.097, 8.727], [8.221, 8.437, 6.372], [1.667, 10.083, 0.011], [6.434, 1.416, 8.777]], "Ta": [[1.803, 9.779, 2.069], [10.375, 6.763, 1.099], [9.47, 9.397, 2.772], [0.752, 4.376, 2.495], [2.772, 1.907, 0.777], [4.335, 4.031, 2.987], [5.443, 5.496, 9.934], [10.779, 1.347, 4.032], [0.459, 10.879, 9.486], [9.37, 5.016, 8.933], [10.121, 2.523, 0.235], [6.613, 10.378, 1.979], [4.945, 2.53, 8.991], [2.656, 8.419, 10.18], [7.48, 1.368, 5.013], [7.538, 7.507, 7.993], [1.337, 8.133, 5.142], [0.551, 7.311, 8.174]], "Zr": [[9.192, 4.539, 5.06], [4.152, 7.744, 7.381], [8.04, 0.201, 8.798], [5.708, 4.635, 6.272], [9.685, 9.98, 6.187], [6.994, 7.616, 4.741], [4.398, 10.003, 4.921], [6.613, 2.64, 1.427], [1.961, 5.285, 10.414], [4.922, 7.401, 1.646], [2.288, 5.003, 5.456], [2.066, 1.658, 6.457]]}}, "run_times": ["melt and quench on the learned potential PET-MAD-S 1.6 (with VASP's single points, to correct its pressure), 6 runs (99 to 102 atoms): 4,902 to 6,253 s each on 4 vCPUs (AMD EPYC, Intel Xeon).", "r²SCAN+rVV10 relaxation in VASP, 6 runs (99 to 102 atoms): 491 to 1,187 s each on 16 vCPUs (AMD EPYC).", "r²SCAN response to a field in VASP, 4 runs (99 to 102 atoms): 1,424 to 2,882 s each on 16 vCPUs (AMD EPYC).", "r²SCAN+rVV10 force constants in VASP, 4 runs (99 to 102 atoms): 530 to 809 s each on 16 vCPUs (AMD EPYC).", "r²SCAN+rVV10 elastic constants in VASP, 5 runs (99 to 102 atoms): 790 to 1,266 s each on 16 vCPUs (AMD EPYC).", "HSE06 levels in VASP, 4 runs (99 to 102 atoms): 259 to 367 s each on 16 vCPUs (AMD EPYC).", "r²SCAN optical spectrum in VASP, 4 runs (99 to 102 atoms): 481 to 1,078 s each on 16 vCPUs (AMD EPYC, Intel Xeon).", "r²SCAN+rVV10 elastic constants in VASP, with no result: 1,421 s on 16 vCPUs (AMD EPYC)."]}